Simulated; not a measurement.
{"material": "CaTiO₃/K₀.₅Na₀.₅TaO₃ on AgTaO₃(001)", "family": "junctions of perovskite oxides", "design": {"substrate": "AgTaO3", "face": "001", "first": "CaTiO3", "second": "K0.5Na0.5TaO3"}, "junction": "CaTiO₃/K₀.₅Na₀.₅TaO₃ on AgTaO₃(001)", "structure": "perovskite", "substrate": "AgTaO₃", "face": "(001)", "method": {"program": "dft", "version": "0.2.0 for most permittivities and relaxations of superlattices", "settings": "PAW at 520 eV. Each layer is relaxed in r²SCAN as a strained bulk crystal. Its band edges are those of a dielectric-dependent hybrid, which is PBE0 with its share of exact exchange set once to the inverse of the layer's electronic permittivity in r²SCAN. r²SCAN adds the shifts from a finer k-mesh and from spin–orbit coupling. The potentials at the atoms of an r²SCAN superlattice line up the two layers, whose middles are held while the interfaces relax, and the barriers are the mean of its two interfaces'."}, "check_against_measurements": {"summary": "The barrier for holes was compared with five measured junctions (Schafranek et al., 2011; Treske et al., 2015; Baniecki et al., 2017; Kim et al., 2019; Hoffmann et al., 2026), which are too few for a verdict. Two of the five are photoemission values that their authors think 0.3 and 0.4 eV too small, and two more junctions were left out since laboratories disagree. Its mean error was 0.58 eV in a value, more than the measured values' mean size of 0.34 eV, and 0.43 eV in a change between two junctions, which beats predicting no change (0.73 eV) only through one of the five. Two barriers calculated as 1.1 eV were measured as 0.16 and 0.30 eV, and one calculated as −0.54 eV as 0.15 eV. HSE06, which hadn't been chosen beforehand, did better on the same five, with 0.37 eV in a value and 0.16 eV in a change. The barrier for electrons did worse than predicting no change, with a mean error of 1.2 eV on six junctions, whose values were derived from valence offsets and gaps, or from tunnelling fits that their authors call underestimates (Kim et al., 2017 and 2019; Cho et al., 2021). Alloys and the gaps are unchecked.", "properties": {"barrier for holes": {"bar": "missed, with too few cases, an error in a change of 0.43 eV, against a bar of 0.35 and 0.73 for predicting no change, and an error in a value of 0.58 eV, against a bar of 0.17", "least_change_taken_as_resolved": "0.75 eV"}}, "failed": {"barrier for electrons": "an error in a change of 0.83 eV, against a bar of 0.13 and 0.27 for predicting no change"}}, "warnings": "An alloy is one small ordered cell, the interfaces are undoped, and the atoms don't vibrate. Whether a layer could be grown, or would relax its strain, separate or take another structure, is untested. Each bulk layer keeps a centre of inversion, so a ferroelectric is calculated unpolarised. The superlattice's free planes can polarise. In five junctions with a titanate, barring their moves in the plane changed the r²SCAN line-up by up to 0.05 eV. Relaxed in the DFT code's r²SCAN, eleven alloys' lattice constants lay from 0.1% below to 0.8% above the interpolated ones, so an alloy's strains can be out by that much. Two B cations in equal amounts are in rock-salt order, whose gap may be far from a random alloy's. The layers share an AO plane at one interface and a BO₂ plane at the other, and the barriers are the mean of the two. Those planes leave no charge even where the cations' valences differ, so any electron gas is left out.", "definitions": "The barrier for electrons is the second layer's conduction edge less the first's, and that for holes is the first's valence edge less the second's. Of the four methods, the last is the result, and the only one that the check against measurements speaks of. The substrate only sets the lattice in the plane. Strain is positive under tension, against a lattice that in an alloy is interpolated linearly between calculated ones.", "barriers_from_the_first_layer_into_the_second_eV": {"r²SCAN": {"electrons": 0.087, "holes": 0.027}, "HSE06": {"electrons": -0.07, "holes": 0.034}, "dielectric-dependent hybrid": {"electrons": 0.079, "holes": 0.245}, "that hybrid with spin–orbit coupling": {"electrons": -0.066, "holes": 0.252}}, "calculated_alignment": "between straddling and staggered, as one barrier is under 0.1 eV", "layers": [{"material": "CaTiO₃", "is_an_ordered_model_of_an_alloy": false, "strains_along_the_cell_vectors_in_the_plane_percent": [2.83, 2.83], "principal_strains_in_the_plane_percent": [2.83, 2.83], "strain_along_the_growth_percent": -1.73, "mean_bonds_A": {"Ti–O": 1.98}, "mean_B_O_B_angles_degrees": {"in the plane": 156.8, "across the plane": 152.8}, "electronic_permittivity_r2scan": 5.7, "share_of_exact_exchange": 0.175, "orbitals_of_the_edges_r2scan": {"valence": {"O 2p": 0.993}, "conduction": {"O 2p": 0.021, "Ti 3d": 0.978}}, "gap_eV": {"r²SCAN": 2.656, "HSE06": 3.761, "dielectric-dependent hybrid": 3.798, "that hybrid with spin–orbit coupling": 3.793}, "structure_before_relaxing_A": {"symbols": ["O", "O", "O", "O", "O", "O", "O", "O", "O", "O", "O", "O", "Ti", "Ti", "Ti", "Ti", "Ca", "Ca", "Ca", "Ca"], "cell": [[5.554, 0.0, 0.0], [0.0, 5.554, 0.0], [0.0, 0.0, 7.51105]], "positions": [[1.24965, 1.52735, -0.18778], [4.02665, 1.24965, 0.18778], [1.52735, 4.30435, -0.18778], [4.30435, 4.02665, 0.18778], [0.277694, 0.0, 1.877762], [2.499306, 2.777, 1.877762], [1.24965, 1.52735, 3.943305], [4.02665, 1.24965, 3.567744], [1.52735, 4.30435, 3.943305], [4.30435, 4.02665, 3.567744], [-0.277694, 0.0, 5.633287], [3.054694, 2.777, 5.633287], [0.0, 0.0, 0.0], [2.777, 2.777, 0.0], [0.0, 0.0, 3.755525], [2.777, 2.777, 3.755525], [2.777, 0.0, 1.877762], [0.0, 2.777, 1.877762], [2.777, 0.0, 5.633287], [0.0, 2.777, 5.633287]]}, "structure_after_relaxing_A": {"symbols": ["O", "O", "O", "O", "O", "O", "O", "O", "O", "O", "O", "O", "Ti", "Ti", "Ti", "Ti", "Ca", "Ca", "Ca", "Ca"], "cell": [[5.554, 0.0, 0.0], [0.0, 5.554, 0.0], [0.0, 0.0, 7.506]], "positions": [[1.20721, 1.573019, 7.196326], [3.98421, 1.203981, 0.309673], [1.56979, 4.350019, 7.196326], [4.34679, 3.980981, 0.309673], [0.440922, 0.106218, 1.8765], [2.336078, 2.883218, 1.8765], [1.20721, 1.573019, 4.062673], [3.98421, 1.203981, 3.443326], [1.56979, 4.350019, 4.062673], [4.34679, 3.980981, 3.443326], [5.113078, -0.106218, 5.6295], [3.217922, 2.670782, 5.6295], [0.0, -0.0, 0.0], [2.777, 2.777, 0.0], [0.0, -0.0, 3.753], [2.777, 2.777, 3.753], [2.819421, -0.212878, 1.8765], [-0.042421, 2.564122, 1.8765], [2.734579, 0.212878, 5.6295], [0.042421, 2.989878, 5.6295]]}}, {"material": "K₀.₅Na₀.₅TaO₃", "is_an_ordered_model_of_an_alloy": true, "strains_along_the_cell_vectors_in_the_plane_percent": [-0.23, -0.23], "principal_strains_in_the_plane_percent": [-0.23, -0.23], "strain_along_the_growth_percent": 1.13, "mean_bonds_A": {"Ta–O": 1.976}, "mean_B_O_B_angles_degrees": {"in the plane": 172.4, "across the plane": 180.0}, "electronic_permittivity_r2scan": 4.77, "share_of_exact_exchange": 0.21, "orbitals_of_the_edges_r2scan": {"valence": {"O 2p": 1.0}, "conduction": {"O 2p": 0.005, "Ta 5d": 0.995}}, "gap_eV": {"r²SCAN": 2.771, "HSE06": 3.725, "dielectric-dependent hybrid": 4.122, "that hybrid with spin–orbit coupling": 3.979}, "structure_before_relaxing_A": {"symbols": ["O", "O", "O", "O", "O", "O", "O", "O", "O", "O", "O", "O", "Ta", "Ta", "Ta", "Ta", "K", "Na", "K", "Na"], "cell": [[5.554, 0.0, 0.0], [0.0, 5.554, 0.0], [0.0, 0.0, 7.884052]], "positions": [[1.24965, 1.52735, -0.197099], [4.02665, 1.24965, 0.197099], [1.52735, 4.30435, -0.197099], [4.30435, 4.02665, 0.197099], [0.277703, 0.0, 1.971013], [2.499297, 2.777, 1.971013], [1.52735, 1.24965, 4.139125], [4.30435, 1.52735, 3.744926], [1.24965, 4.02665, 4.139125], [4.02665, 4.30435, 3.744926], [-0.277703, 0.0, 5.913039], [3.054703, 2.777, 5.913039], [0.0, 0.0, 0.0], [2.777, 2.777, 0.0], [0.0, 0.0, 3.942026], [2.777, 2.777, 3.942026], [2.777, 0.0, 1.971013], [0.0, 2.777, 1.971013], [2.777, 0.0, 5.913039], [0.0, 2.777, 5.913039]]}, "structure_after_relaxing_A": {"symbols": ["O", "O", "O", "O", "O", "O", "O", "O", "O", "O", "O", "O", "Ta", "Ta", "Ta", "Ta", "K", "Na", "K", "Na"], "cell": [[5.554, 0.0, 0.0], [0.0, 5.554, 0.0], [0.0, -3.6e-05, 7.961981]], "positions": [[1.283361, 1.493604, 7.961662], [4.085853, 1.308855, 0.000277], [1.468147, 4.245109, 7.961704], [4.270639, 4.06036, 0.000319], [0.000329, -9e-06, 1.990495], [2.776503, 2.776991, 1.990495], [1.468147, 1.308837, 3.981267], [4.270639, 1.493622, 3.980671], [1.283361, 4.060342, 3.98131], [4.085853, 4.245127, 3.980714], [5.553671, -2.7e-05, 5.971486], [2.777497, 2.776973, 5.971486], [-0.0, 0.0, 0.0], [2.777, 2.777, 0.0], [-0.0, -1.8e-05, 3.98099], [2.777, 2.776982, 3.98099], [2.776982, -9e-06, 1.990495], [6.8e-05, 2.776991, 1.990495], [2.777018, -2.7e-05, 5.971486], [-6.8e-05, 2.776973, 5.971486]]}}], "superlattice": {"thicknesses_A": {"CaTiO₃": 20.6, "K₀.₅Na₀.₅TaO₃": 25.9}, "atoms_held": [1, 3, 6, 8, 11, 14, 17, 20, 23, 26, 29, 31, 34, 36, 39, 42, 45, 48, 51, 53, 56, 59, 63, 66, 70, 73, 76, 79, 82, 85, 89, 92, 95, 98, 102, 105, 108, 111, 115, 118], "structure_before_relaxing_A": {"symbols": ["O", "O", "O", "O", "O", "O", "O", "O", "O", "O", "O", "O", "O", "O", "O", "O", "O", "O", "O", "O", "O", "O", "O", "O", "O", "O", "O", "O", "O", "O", "O", "O", "O", "Ti", "Ti", "Ti", "Ti", "Ti", "Ti", "Ti", "Ti", "Ti", "Ti", "Ti", "Ca", "Ca", "Ca", "Ca", "Ca", "Ca", "Ca", "Ca", "Ca", "Ca", "Ca", "O", "O", "O", "O", "O", "O", "O", "O", "O", "O", "O", "O", "O", "O", "O", "O", "O", "O", "O", "O", "O", "O", "O", "O", "O", "O", "O", "O", "O", "O", "O", "O", "O", "O", "O", "O", "O", "O", "O", "Ta", "Ta", "Ta", "Ta", "Ta", "Ta", "Ta", "Ta", "Ta", "Ta", "Ta", "Ta", "Ta", "K", "K", "K", "Na", "Na", "Na", "K", "K", "K", "K", "Na", "Na", "Na"], "cell": [[5.554, 0.0, 0.0], [0.0, 5.554, 0.0], [0.0, -0.000117, 46.517938]], "positions": [[1.20721, 1.572902, 46.208264], [1.20721, 1.573019, 7.196326], [1.20721, 1.573019, 14.702326], [3.98421, 1.203981, 7.815673], [3.98421, 1.203981, 15.321673], [1.56979, 4.349902, 46.208264], [1.56979, 4.350019, 7.196326], [1.56979, 4.350019, 14.702326], [4.34679, 3.980981, 7.815673], [4.34679, 3.980981, 15.321673], [0.440922, 0.106218, 1.8765], [0.440922, 0.106218, 9.3825], [0.440922, 0.106218, 16.8885], [2.336078, 2.883218, 1.8765], [2.336078, 2.883218, 9.3825], [2.336078, 2.883218, 16.8885], [1.20721, 1.573019, 4.062673], [1.20721, 1.573019, 11.568673], [1.20721, 1.573019, 19.074673], [3.98421, 1.203981, 3.443326], [3.98421, 1.203981, 10.949326], [3.98421, 1.203981, 18.455326], [1.56979, 4.350019, 4.062673], [1.56979, 4.350019, 11.568673], [1.56979, 4.350019, 19.074673], [4.34679, 3.980981, 3.443326], [4.34679, 3.980981, 10.949326], [4.34679, 3.980981, 18.455326], [5.113078, 5.447782, 5.6295], [5.113078, 5.447782, 13.1355], [3.217922, 2.670782, 5.6295], [3.217922, 2.670782, 13.1355], [3.217922, 2.670782, 20.6415], [0.0, 0.0, 0.0], [0.0, 0.0, 7.506], [0.0, 0.0, 15.012], [2.777, 2.777, 7.506], [2.777, 2.777, 15.012], [0.0, 0.0, 3.753], [0.0, 0.0, 11.259], [0.0, 0.0, 18.765], [2.777, 2.777, 3.753], [2.777, 2.777, 11.259], [2.777, 2.777, 18.765], [2.819421, 5.341122, 1.8765], [2.819421, 5.341122, 9.3825], [2.819421, 5.341122, 16.8885], [5.511579, 2.564122, 1.8765], [5.511579, 2.564122, 9.3825], [5.511579, 2.564122, 16.8885], [2.734579, 0.212878, 5.6295], [2.734579, 0.212878, 13.1355], [0.042421, 2.989878, 5.6295], [0.042421, 2.989878, 13.1355], [0.042421, 2.989878, 20.6415], [1.283361, 1.493631, 22.631676], [1.283361, 1.493595, 30.593657], [1.283361, 1.493559, 38.555638], [4.085853, 1.308846, 22.632272], [4.085853, 1.30881, 30.594253], [4.085853, 1.308774, 38.556234], [4.085853, 1.308855, 0.000277], [1.468147, 4.245136, 22.631718], [1.468147, 4.2451, 30.593699], [1.468147, 4.245064, 38.55568], [4.270639, 4.060351, 22.632314], [4.270639, 4.060315, 30.594295], [4.270639, 4.060279, 38.556276], [4.270639, 4.06036, 0.000319], [0.000329, -1.8e-05, 24.62249], [0.000329, -5.4e-05, 32.584471], [0.000329, -9e-05, 40.546452], [2.776503, 2.776982, 24.62249], [2.776503, 2.776946, 32.584471], [2.776503, 2.77691, 40.546452], [1.468147, 1.308828, 26.613262], [1.468147, 1.308792, 34.575243], [1.468147, 1.308756, 42.537224], [4.270639, 1.493613, 26.612666], [4.270639, 1.493577, 34.574647], [4.270639, 1.493541, 42.536628], [1.283361, 4.060333, 26.613305], [1.283361, 4.060297, 34.575286], [1.283361, 4.060261, 42.537267], [4.085853, 4.245118, 26.612709], [4.085853, 4.245082, 34.57469], [4.085853, 4.245046, 42.536671], [5.553671, -0.0, 20.6415], [5.553671, -3.6e-05, 28.603481], [5.553671, -7.2e-05, 36.565462], [5.553671, -0.000108, 44.527443], [2.777497, 2.776964, 28.603481], [2.777497, 2.776928, 36.565462], [2.777497, 2.776892, 44.527443], [0.0, -9e-06, 22.631995], [0.0, -4.5e-05, 30.593976], [0.0, -8.1e-05, 38.555957], [2.777, 2.776991, 22.631995], [2.777, 2.776955, 30.593976], [2.777, 2.776919, 38.555957], [2.777, 2.777, 0.0], [0.0, -2.7e-05, 26.612985], [0.0, -6.3e-05, 34.574966], [0.0, -9.9e-05, 42.536947], [2.777, 2.776973, 26.612985], [2.777, 2.776937, 34.574966], [2.777, 2.776901, 42.536947], [2.776982, -1.8e-05, 24.62249], [2.776982, -5.4e-05, 32.584471], [2.776982, -9e-05, 40.546452], [6.8e-05, 2.776982, 24.62249], [6.8e-05, 2.776946, 32.584471], [6.8e-05, 2.77691, 40.546452], [2.777018, -0.0, 20.6415], [2.777018, -3.6e-05, 28.603481], [2.777018, -7.2e-05, 36.565462], [2.777018, -0.000108, 44.527443], [5.553932, 2.776964, 28.603481], [5.553932, 2.776928, 36.565462], [5.553932, 2.776892, 44.527443]]}, "structure_after_relaxing_A": {"symbols": ["O", "O", "O", "O", "O", "O", "O", "O", "O", "O", "O", "O", "O", "O", "O", "O", "O", "O", "O", "O", "O", "O", "O", "O", "O", "O", "O", "O", "O", "O", "O", "O", "O", "Ti", "Ti", "Ti", "Ti", "Ti", "Ti", "Ti", "Ti", "Ti", "Ti", "Ti", "Ca", "Ca", "Ca", "Ca", "Ca", "Ca", "Ca", "Ca", "Ca", "Ca", "Ca", "O", "O", "O", "O", "O", "O", "O", "O", "O", "O", "O", "O", "O", "O", "O", "O", "O", "O", "O", "O", "O", "O", "O", "O", "O", "O", "O", "O", "O", "O", "O", "O", "O", "O", "O", "O", "O", "O", "O", "Ta", "Ta", "Ta", "Ta", "Ta", "Ta", "Ta", "Ta", "Ta", "Ta", "Ta", "Ta", "Ta", "K", "K", "K", "Na", "Na", "Na", "K", "K", "K", "K", "Na", "Na", "Na"], "cell": [[5.554, 0.0, 0.0], [0.0, 5.554, 0.0], [0.0, -0.000117, 46.517938]], "positions": [[1.157855, 1.602842, 46.291381], [1.20721, 1.573019, 7.196326], [1.158495, 1.558203, 14.678622], [3.98421, 1.203981, 7.815673], [3.968826, 1.146169, 15.305739], [1.500387, 4.334862, 46.4043], [1.56979, 4.350019, 7.196326], [1.612199, 4.336752, 14.70848], [4.34679, 3.980981, 7.815673], [4.344066, 3.929549, 15.3305], [0.380497, 0.123548, 1.866268], [0.440922, 0.106218, 9.3825], [0.419699, 0.134371, 16.880208], [2.357998, 2.832759, 1.89058], [2.336078, 2.883218, 9.3825], [2.348492, 2.830241, 16.874001], [1.139559, 1.570341, 4.069585], [1.20721, 1.573019, 11.568673], [1.162505, 1.601837, 19.022797], [3.954998, 1.143147, 3.465726], [3.98421, 1.203981, 10.949326], [3.984348, 1.298788, 18.484092], [1.631621, 4.353207, 4.048177], [1.56979, 4.350019, 11.568673], [1.413721, 4.254258, 18.903044], [4.355174, 3.917627, 3.435298], [4.34679, 3.980981, 10.949326], [4.273519, 4.06729, 18.497143], [5.10977, 5.415453, 5.628581], [5.113078, 5.447782, 13.1355], [3.220884, 2.65124, 5.631036], [3.217922, 2.670782, 13.1355], [3.077229, 2.811311, 20.707416], [0.027361, -0.097519, -0.047183], [0.0, 0.0, 7.506], [-0.024766, 0.129049, 14.996197], [2.777, 2.777, 7.506], [2.803249, 2.889953, 15.000133], [-0.031063, 0.138462, 3.75294], [0.0, 0.0, 11.259], [0.02298, -0.11532, 18.727362], [2.814965, 2.906527, 3.772654], [2.777, 2.777, 11.259], [2.707055, 2.642913, 18.73782], [2.776018, 5.382579, 1.872016], [2.819421, 5.341122, 9.3825], [2.803734, 5.345846, 16.914899], [5.528072, 2.592865, 1.817066], [5.511579, 2.564122, 9.3825], [5.514605, 2.597266, 16.951069], [2.732086, 0.25243, 5.629183], [2.734579, 0.212878, 13.1355], [0.048229, 3.034535, 5.629045], [0.042421, 2.989878, 13.1355], [-0.049138, 2.903725, 20.577311], [1.214344, 1.564033, 22.450081], [1.283361, 1.493595, 30.593657], [1.281996, 1.495098, 38.524029], [4.028456, 1.238996, 22.733951], [4.085853, 1.30881, 30.594253], [4.086844, 1.31565, 38.579259], [3.974636, 1.263964, 0.270527], [1.512832, 4.27105, 22.568109], [1.468147, 4.2451, 30.593699], [1.467575, 4.243129, 38.53368], [4.361436, 3.968508, 22.811796], [4.270639, 4.060315, 30.594295], [4.261248, 4.063037, 38.587327], [4.269464, 4.062639, 0.259142], [0.100027, 0.052667, 24.64126], [0.000329, -5.4e-05, 32.584471], [0.066896, 0.002716, 40.545527], [2.6427, 2.740624, 24.636858], [2.776503, 2.776946, 32.584471], [2.689596, 2.763345, 40.543465], [1.446417, 1.327418, 26.688852], [1.468147, 1.308792, 34.575243], [1.423743, 1.359873, 42.631044], [4.243282, 1.468076, 26.589162], [4.270639, 1.493577, 34.574647], [4.225212, 1.432457, 42.458786], [1.303754, 4.081934, 26.657011], [1.283361, 4.060297, 34.575286], [1.351305, 4.104439, 42.6167], [4.113217, 4.213703, 26.558875], [4.085853, 4.245082, 34.57469], [4.14873, 4.181779, 42.432461], [5.368924, -0.128163, 20.721674], [5.526777, -0.005773, 28.609145], [5.553671, -7.2e-05, 36.565462], [5.41438, -0.043819, 44.52528], [2.810175, 2.785632, 28.608134], [2.777497, 2.776928, 36.565462], [3.005164, 2.787724, 44.516357], [-0.010536, 0.025482, 22.646342], [0.0, -4.5e-05, 30.593976], [0.005427, -0.001087, 38.576105], [2.796199, 2.797692, 22.646349], [2.777, 2.776955, 30.593976], [2.770885, 2.774434, 38.538411], [2.72976, 2.701358, -0.077437], [0.004737, -0.001123, 26.622635], [0.0, -6.3e-05, 34.574966], [0.000179, -0.005955, 42.578354], [2.769619, 2.768955, 26.621798], [2.777, 2.776937, 34.574966], [2.790829, 2.774856, 42.497207], [2.780758, -0.015377, 24.662049], [2.776982, -5.4e-05, 32.584471], [2.782537, -0.002931, 40.548177], [0.024296, 2.783909, 24.686469], [6.8e-05, 2.776946, 32.584471], [0.009898, 2.774901, 40.531204], [2.763773, 0.031438, 20.622624], [2.779533, -0.006301, 28.608621], [2.777018, -7.2e-05, 36.565462], [2.779049, -0.002107, 44.51206], [5.545506, 2.773116, 28.62096], [5.553932, 2.776928, 36.565462], [5.52984, 2.755545, 44.452766]]}}, "run_times": ["r²SCAN relaxation of a strained layer in the DFT code, 4 runs (20 atoms): 27 to 48 s each on 16 vCPUs (AMD EPYC, Intel Xeon).", "r²SCAN bands and permittivity of a strained layer in the DFT code, 2 runs (20 atoms): 82 to 152 s each on 16 vCPUs (Intel Xeon).", "r²SCAN, HSE06, dielectric-dependent hybrid and spin–orbit levels of a strained layer in the DFT code, 2 runs (20 atoms): 80 to 112 s each on 16 vCPUs (AMD EPYC).", "r²SCAN relaxation of the superlattice (120 atoms): 480 s on 16 vCPUs (AMD EPYC)."]}